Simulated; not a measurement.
{"formula": "Ni8Si2B", "space_group": "C2/m", "property": "electric field gradients and quadrupole couplings", "method": {"name": "r²SCAN", "program": "our DFT code", "known_error": "In our tests on 74 crystals, 83 quadrupole couplings of various elements lay typically 10% from the measured ones, and within 25% four times in five, though small ones can be far off."}, "notes": ["The gradients are for atoms at rest. Vzz is the tensor's principal value of largest size. A coupling is the size of eQVzz/h, for the isotope's tabulated quadrupole moment Q (Stone, IAEA, INDC(NDS)-0833, 2021). A site's number counts its element's sites in the structure's order.", "The gradient at Ni1, Ni2, Ni3 and Ni4 is less sure than the known error says. In our repeats of gradients over 0.3 × 10²¹ V/m² that passed our other checks, our DFT code's and VASP's sizes differed by over a quarter at 17 of 48 sites of Ni and 12 of 44 of Ir, against 4% of all others."], "caution": "Some of these results are doubtful; see the notes after them.", "structure": {"cell": {"a": 13.121, "b": 3.741, "c": 4.877, "beta": 109.76}, "sites": [["Ni", "4i", 0.1, 0, 0.4139], ["Ni", "4i", 0.145, 0, 0.9521], ["Ni", "4i", 0.2918, 0, 0.7147], ["Ni", "4i", 0.4857, 0, 0.228], ["Si", "4i", 0.3246, 0, 0.2924], ["B", "2a", 0, 0, 0]], "relaxed_in": "r²SCAN", "starting_structure": "a calculated one from the Alexandria database"}, "values": {"sites": {"Ni1": {"Vzz_1e21_V_per_m2": -1.61, "asymmetry": 0.46, "isotope": "61Ni", "quadrupole_coupling_size_MHz": 6.32, "highest_NQR_line_MHz": 3.27}, "Ni2": {"Vzz_1e21_V_per_m2": 1.12, "asymmetry": 0.68, "isotope": "61Ni", "quadrupole_coupling_size_MHz": 4.4, "highest_NQR_line_MHz": 2.36}, "Ni3": {"Vzz_1e21_V_per_m2": 1.49, "asymmetry": 0.58, "isotope": "61Ni", "quadrupole_coupling_size_MHz": 5.83, "highest_NQR_line_MHz": 3.08}, "Ni4": {"Vzz_1e21_V_per_m2": 1.75, "asymmetry": 0.34, "isotope": "61Ni", "quadrupole_coupling_size_MHz": 6.84, "highest_NQR_line_MHz": 3.48}, "Si": {"Vzz_1e21_V_per_m2": 2.1, "asymmetry": 0.02}, "B": {"Vzz_1e21_V_per_m2": 0.7, "asymmetry": 0.48, "Vzz_axis": "along b", "isotope": "11B", "quadrupole_coupling_size_MHz": 0.686, "highest_NQR_line_MHz": 0.356}}}, "ground_state": {"method": "r²SCAN", "program": "our DFT code", "energy_above_hull_meV_per_atom": 65, "magnetic_order": "none"}, "notes_on_the_results": {"notes": ["By Löwdin's projections, B's p orbital along the axis of Vzz holds 0.94 electrons, and the two across it 0.99 each on average. These counts move charge from anions to cations, so they compare only between sites with like neighbours, and to about 0.03 electron. In our tests an imbalance of under 0.2 electron followed the gradient poorly.", "At Ni1, Ni2, Ni3, Ni4 and Si, a coarser mesh of k-points may change the gradient by up to a quarter, or by 0.04 × 10²¹ V/m² where it is small."]}, "run_times": {"this_property": ["Our DFT code, r²SCAN single point with electric field gradients, 2 runs (11 atoms): 20 s (800 k-points) and 42 s (1,944 k-points) on 16 vCPUs (AMD EPYC).", "Our DFT code, r²SCAN single point (11 atoms, 800 k-points): 31 s on 16 vCPUs (AMD EPYC).", "Together these used 25 vCPU-minutes."]}}